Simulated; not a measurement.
{"formula": "RhP2", "space_group": "P2_1/c", "property": "point defect", "of": {"defect": "Rh vacancy"}, "method": {"name": "HSE06 supercell at one k-point, with the atoms held where r²SCAN left them after a search in PBEsol, and corrected for its size", "program": "VASP 6.6.1, with our DFT code for the band gap and the permittivities, and pydefect 0.10.1 for the correction", "known_error": "This sort of defect wasn't checked systematically, but donors' levels deeper than 0.1 eV were 0.3 eV from measured ones on average, and anion vacancies' 0.5 eV."}, "notes": ["Charges from +3 to −3 were calculated, in a supercell of 72 atoms whose images lie 10.9 Å apart. There, at one mean-value k-point, away from Γ, VASP relaxed 16 defect structures with PBEsol, and then, with r²SCAN, the best at each charge that the defect held. A relaxation stops, often at its first step in the second functional, once it is predicted to gain under 4 meV more in the first or 8 meV in the second, and that gain is counted. One that runs out of steps may have up to 50 meV left. The size correction (after Kumagai and Oba) uses a static permittivity of 24 to 27 by axis."], "caution": "Some of these results are doubtful; see the notes after them.", "structure": {"cell": {"a": 5.766, "b": 5.81, "c": 5.858, "beta": 112.47}, "sites": [["Rh", "4e", 0.2278, 0.0016, 0.2105], ["P", "4e", 0.1656, 0.1226, 0.813], ["P", "4e", 0.3398, 0.6198, 0.1335]], "relaxed_in": "r²SCAN", "starting_structure": "a calculated one from the Materials Project"}, "values": {"host_band_gap_eV": 0.82}, "ground_state": {"method": "r²SCAN", "program": "our DFT code", "energy_above_hull_meV_per_atom": 0, "magnetic_order": "none"}, "notes_on_the_results": {"notes": ["VASP then ran HSE06 on five of the defect's structures and on the perfect cell, with the atoms held. Those are the states that were stable in r²SCAN or might become so, and the hybrid hasn't tested any other charge. The valence-band top is the perfect cell's highest level, moved by r²SCAN's step from its k-point to the true top, and the gap of 0.8 eV is HSE06's by our DFT code.", "The study in r²SCAN has these doubts. A separate search, for the crystal's neutral vacancies, which our DFT code relaxed from a learned potential's guesses, found this defect lower, with a formation energy at the valence-band top of 3.86 eV at a charge of 0. So which charges are stable isn't settled, nor is any level or energy that this undercuts. The charge +1 would be stable if its energy weren't taken to move with the valence-band top from r²SCAN to HSE06. In our runs HSE06 gave about two thirds of such defects a positive charge, so any level near that band may be wrong, and +1 may be stable. The hybrid ran only on its structures, so a level beside a charge of 0, −1 and −2 isn't settled here either.", "A charge of +1 isn't counted, since its last carriers may belong to the host, and stay near the defect only in so small a cell. But it may be a real state of the defect.", "As the Fermi level rises through the gap, the defect's charge seems to go from +1 to 0, then −2. (+1/0) isn't settled, and came out 0.24 eV above the valence-band top and 0.58 eV below the conduction-band bottom. (0/−2) isn't settled, and came out 0.51 eV above the valence-band top and 0.31 eV below the conduction-band bottom. It takes more than one electron at once, but there the charge −1 lies 0.00 eV higher, so near that a negative U isn't shown.", "Counting from the valence-band top, the study from r²SCAN's energies, in the same gap, has (0/−1) at 0.60 eV; (−1/−2) at 0.65 eV. Not all of that study's levels are settled.", "At a charge of +1, its 6 nearest P (at first 2.32 to 2.41 Å away) move by under 0.05 Å on average, and its nearest Rh (at first 2.83 Å away) moves by under 0.05 Å on average. At a charge of 0, with one unpaired electron and 30% of the atoms' spin on one P, its 6 nearest P (at first 2.32 to 2.41 Å away) move by up to 0.1 Å outwards and 0.1 Å inwards, and its nearest Rh (at first 2.83 Å away) moves by under 0.05 Å on average. At a charge of −2, with one unpaired electron and 38% of the atoms' spin on one P, its 6 nearest P (at first 2.32 to 2.41 Å away) move by up to 0.2 Å outwards and 0.2 Å inwards, and its nearest Rh (at first 2.83 Å away) moves by under 0.05 Å on average.", "The remaining notes are on the crystal's structure and ground state.", "In r²SCAN, a gap as narrow as this crystal's is often half the real one, or less."]}, "run_times": {"this_property": ["Our DFT code, r²SCAN single point (12 atoms, 48 k-points): 8 s on 4 vCPUs (AMD EPYC).", "Our DFT code, HSE06 single point with band energies (12 atoms, 90 k-points, bands at 7 k-points): 2.0 min on 16 vCPUs (AMD EPYC).", "Our DFT code, r²SCAN single point with band energies (12 atoms, 5×5×5 k-mesh, bands at 4 k-points): 10 s on 4 vCPUs (AMD EPYC).", "Our DFT code, r²SCAN DFPT Γ-point phonons, permittivity and Born charges with their ground state (12 atoms, 128 k-points, 520-point k-mesh for the density and further k-points of its own for the field's response): 2.2 min on 16 vCPUs (AMD EPYC).", "pydefect, finite-size charge corrections, 22 runs: 2 to 3 s each on 4 vCPUs, summing to 53 s.", "Its runs, timed or not, include those on the perfect crystal, and the semilocal search for the defect's structures."]}}